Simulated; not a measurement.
{"formula": "Fe5Co3", "space_group": "P4/mmm", "property": "orbital make-up of the electronic states", "method": {"name": "r²SCAN, with Löwdin's projections of the states", "program": "our DFT code", "known_error": "In our tests on 61 crystals, our DFT code and VASP agreed within 0.05 eV on a centre and 1 point on a share nine times in ten, but another choice of orbitals often changes a share by 10 to 60% of itself, and typically moves a centre by 0.1 eV, or by 0.3 for an early metal's d and 0.7 for a metal's p."}, "notes": ["Our DFT code projects the states on free atoms' orbitals, made orthogonal by Löwdin's method, and our own script averages over energy, so counts and shares are approximate.", "A shell's centre is the mean energy of the middle 80% of its filled states, over all its element's atoms, and its marks are the means around their 10% and 90% points. Its count includes its share of the bonds, so a formally empty shell has one too.", "Energies are from the Fermi level, and states are counted down to −12 eV. A shell may have gaps between its marks, so its centre is a mean and needn't be a level. Weight in a distant band can pull a mark far out, and the centre too.", "Densities of states are of both spins, and are converged to about 5%, except beside narrow peaks and in dips. Those at the Fermi level are averaged over about 0.1 eV, so beside a steep edge they take in its tail.", "The rest of the states lies in shells that aren't named, such as most elements' outer s, or in no orbital, as between the atoms. Most metals' empty p shells aren't projected on, so their neighbours' counts and shares take in part of that weight.", "The remaining notes are on the crystal's structure and ground state.", "r²SCAN puts the magnetic metals Cr, Fe and Co too low in energy beside many of their compounds, so one that has been made can seem unstable, most of all where that element is among its competing phases.", "r²SCAN can give a metal moments that are too large, or that the real one lacks, and can choose the wrong order."], "structure": {"cell": {"a": 2.83, "c": 11.454}, "sites": [["Fe", "1a", 0, 0, 0], ["Fe", "2g", 0, 0, 0.2472], ["Fe", "2h", 0.5, 0.5, 0.3772], ["Co", "1b", 0, 0, 0.5], ["Co", "2h", 0.5, 0.5, 0.1237]], "relaxed_in": "r²SCAN", "starting_structure": "a calculated one from the Alexandria database"}, "values": {"filled_shells": {"Fe 3d": {"electrons_per_atom": 6.7, "centre_eV": -3.12, "lower_mark_eV": -5.2, "upper_mark_eV": -1.4}, "Co 3d": {"electrons_per_atom": 7.8, "centre_eV": -2.9, "lower_mark_eV": -5.0, "upper_mark_eV": -1.5}}, "states_at_the_fermi_level_per_eV_per_atom": 0.35, "mean_states_per_eV_per_atom_in_ranges_from_the_fermi_level": {"−1.5 to 0 eV": 0.62, "−0.3 to 0 eV": 0.26, "0 to 0.3 eV": 0.44, "0 to 1.5 eV": 0.88}, "shares_at_the_fermi_level_percent": {"Fe 3d": 61, "Co 3d": 15, "the rest": 24}, "states_at_the_fermi_level_per_eV_per_atom_of_its_element": {"Fe 3d": 0.34, "Co 3d": 0.14}}, "ground_state": {"method": "r²SCAN", "program": "our DFT code", "energy_above_hull_meV_per_atom": 2, "magnetic_order": "ferromagnetic"}, "notes_on_the_results": {"notes": ["Within 1.5 eV of the Fermi level the density of states, per eV and atom and averaged over about 0.1 eV, is highest (1.88) at the lower end of that range. Within 1.5 eV of the Fermi level it is lowest (0.24) at −0.25 eV."]}, "run_times": {"this_property": ["Our DFT code, r²SCAN single point with density of states (8 atoms, 507 k-points, 3,174-point k-mesh for the density of states, spin-polarised): 28 s on 16 vCPUs (Intel Xeon)."]}}